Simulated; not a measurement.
{"formula": "Ag2CdSiSe2S2", "space_group": "Fmm2", "property": "elastic stiffness", "method": {"name": "r²SCAN, from the stresses under strains of about 1% with the atoms relaxed, at 0 K", "program": "dft", "known_error": "In our tests of r²SCAN on semiconductors and insulators without moments, the bulk modulus was typically 6% from the measured one (167 crystals), and the shear modulus 4%, mostly too high (57)."}, "notes": ["The constants are the independent ones, in Voigt's notation, with x along a and y in the plane of a and b.", "The first three moduli are a polycrystal's, as Hill's means of Reuss's and Voigt's bounds, and they give the sound speeds and the Debye temperature. The hydrostatic bulk modulus is a single crystal's, in the limit of zero pressure. The minimum conductivity is Cahill's estimate of what vibrations alone would carry in the same solid fully disordered, at high temperature, and isn't the crystal's.", "An elastically stable crystal can still have unstable vibrations.", "The remaining notes are on the crystal's structure and ground state.", "r²SCAN puts Cu's and Ag's filled d levels too high, so such a compound's gap is typically 0.6 to 1.1 eV too narrow, and can close."], "values": {"bulk_modulus_GPa": 58.4, "shear_modulus_GPa": 15.6, "young_modulus_GPa": 43.0, "poisson_ratio": 0.38, "elastically_stable": true, "elastic_constants_GPa": {"C11": 81.3, "C12": 39.3, "C13": 48.8, "C22": 91.8, "C23": 51.8, "C33": 73.5, "C44": 15.2, "C55": 21.4, "C66": 10.1}, "density_g_per_cm3": 5.01, "hydrostatic_bulk_modulus_GPa": 58.3, "bulk_modulus_bounds_GPa": [58.3, 58.5], "shear_modulus_bounds_GPa": [14.8, 16.5], "universal_anisotropy_index": 0.58, "bulk_over_shear_modulus": 3.74, "young_moduli_along_x_y_z_GPa": [48.5, 54.8, 33.3], "linear_compressibilities_along_x_y_z_per_TPa": [6.39, 4.77, 6.0], "longitudinal_sound_speed_km_per_s": 3.97, "transverse_sound_speed_km_per_s": 1.76, "mean_sound_speed_km_per_s": 1.99, "debye_temperature_K": 206, "minimum_lattice_thermal_conductivity_W_per_m_K": 0.5}, "structure": {"cell": {"a": 7.944, "b": 8.165, "c": 11.811}, "sites": [["Ag", "8b", 0.25, 0.25, 0], ["Cd", "4a", 0, 0, 0.2357], ["Si", "4a", 0, 0, 0.7329], ["Se", "8c", 0, 0.2212, 0.8516], ["S", "8d", 0.2168, 0, 0.6246]], "relaxed_in": "r²SCAN", "starting_structure": "a calculated one from the Open Quantum Materials Database"}, "ground_state": {"method": "r²SCAN", "program": "dft", "energy_above_hull_meV_per_atom": 38, "magnetic_order": "none"}, "run_times": {"this_property": ["r²SCAN relaxation in a fixed cell for the elastic constants, 7 runs (8 atoms, 288 k-points): from 18 s (1 step) to 50 s (5 steps) on 16 vCPUs (AMD EPYC), summing to 4.1 min.", "r²SCAN single point for the elastic constants (8 atoms, 288 k-points): 21 s on 4 vCPUs (AMD EPYC).", "Together these used 66 vCPU-minutes."]}}